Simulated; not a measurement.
{"formula": "NiSnF6", "space_group": "R-3", "property": "phonon spectrum", "method": {"name": "harmonic phonons by finite displacements in r²SCAN+U", "program": "The DFT code for the forces and phonopy 4.13 for the interpolation, with our own scripts for the force constants and sums", "known_error": "In our tests of r²SCAN on magnetic insulators, mostly with a U, the highest optical frequency at Γ, without any longitudinal shift, was typically 1% from the measured one and at worst 35% (17 crystals), and the entropy, which lacks the spins' part, up to 22% too low (4)."}, "notes": ["The force constants are from frozen waves at 8 distinct wavevectors, on a superlattice that is at least 14 Å across.", "The LO–TO splitting is from Born charges and ε∞ found by perturbation theory with PBEsol+U, on the crystal as relaxed in PBEsol+U, with a U of 6.2 eV on Ni, so the longitudinal modes and the highest frequency are less sure than the rest.", "The optical frequencies at Γ are without the shift of the longitudinal modes.", "The sums over the modes are given whether or not the crystal survives to each temperature, and leave out anharmonicity, thermal expansion and the spins' part.", "An instability between the calculated wavevectors could be missed, as could a weak one to a uniform strain.", "The Debye temperature is that of a Debye spectrum with the same mean frequency, and can lie far from the usual one, which rests on the sound waves.", "The dispersion's lines are in the reciprocal axes of the conventional cell, and run from Γ up to the wave that doubles the primitive cell. A point with * is interpolated, which is least sure for the lowest branches, and can make a real mode imaginary. At ζ = 0 the longitudinal modes have their shift for that direction.", "Wavevectors q are in the reciprocal axes of the conventional cell.", "The values leave out spin–orbit coupling.", "The remaining notes are on the crystal's structure and ground state.", "In our tests on five chlorides and bromides, the gap in r²SCAN with a U was up to 1.5 eV too narrow. We have tested no fluoride, whose gap may be several eV too narrow.", "r²SCAN+U can choose the wrong magnetic order, or give one to a crystal that really has none."], "values": {"has_imaginary_modes": false, "highest_frequency_cm-1": 645, "optical_frequencies_at_gamma_cm-1": [134, 134, 162, 162, 198, 199, 199, 204, 226, 264, 291, 291, 327, 327, 327, 475, 475, 559, 563, 563, 618], "highest_longitudinal_frequency_at_gamma_cm-1": 643, "frequencies_at_zone_boundary_cm-1": {"q = (0, 1/2, 1)": [67, 69, 102, 134, 143, 150, 164, 182, 186, 188, 226, 230, 242, 266, 298, 332, 347, 378, 476, 560, 562, 565, 569, 601], "q = (1/2, 0, 1/2)": [92, 102, 105, 121, 129, 143, 156, 177, 198, 217, 231, 244, 256, 291, 296, 317, 318, 346, 493, 498, 548, 549, 614, 635], "q = (0, 0, 3/2)": [97, 97, 116, 116, 130, 157, 176, 176, 201, 201, 227, 239, 280, 280, 294, 320, 320, 327, 496, 496, 549, 549, 616, 645]}, "dispersion_cm-1": {"(ζ, 0, 0)": {"ζ = 0": [0, 0, 0, 134, 134, 162, 168, 198, 199, 204, 218, 226, 264, 291, 291, 327, 327, 363, 475, 475, 559, 563, 618, 636], "ζ = 3/8*": [69, 74, 100, 126, 137, 150, 165, 170, 197, 213, 225, 246, 253, 281, 299, 318, 323, 360, 486, 498, 552, 557, 613, 629], "ζ = 3/4": [61, 95, 110, 124, 134, 161, 162, 176, 199, 206, 215, 241, 270, 278, 295, 318, 333, 348, 494, 497, 549, 562, 611, 630], "ζ = 9/8*": [67, 76, 106, 125, 133, 161, 173, 179, 199, 202, 220, 245, 272, 283, 286, 322, 329, 340, 485, 501, 552, 557, 614, 638], "ζ = 3/2": [67, 69, 102, 134, 143, 150, 164, 182, 186, 188, 226, 230, 242, 266, 298, 332, 347, 378, 476, 560, 562, 565, 569, 601]}, "(ζ, ζ, 0)": {"ζ = 0": [0, 0, 0, 134, 134, 162, 168, 198, 199, 204, 218, 226, 264, 291, 291, 327, 327, 363, 475, 475, 559, 563, 618, 636], "ζ = 1/6*": [44, 74, 75, 129, 133, 160, 168, 174, 196, 211, 218, 252, 259, 277, 298, 317, 323, 362, 484, 489, 552, 562, 615, 631], "ζ = 1/4": [63, 98, 106, 128, 130, 145, 163, 167, 192, 217, 229, 244, 261, 271, 291, 318, 332, 361, 494, 496, 548, 562, 610, 625], "ζ = 1/3*": [81, 98, 105, 124, 136, 147, 154, 167, 191, 217, 229, 232, 259, 274, 281, 322, 349, 361, 489, 514, 552, 562, 605, 613], "ζ = 1/2": [67, 69, 102, 134, 143, 150, 164, 182, 186, 188, 226, 230, 242, 266, 298, 332, 347, 378, 476, 560, 562, 565, 569, 601]}, "(0, 0, ζ)": {"ζ = 0": [0, 0, 0, 134, 134, 162, 162, 199, 199, 200, 226, 255, 264, 291, 291, 327, 327, 336, 475, 475, 563, 563, 618, 643], "ζ = 3/8*": [28, 28, 41, 133, 133, 163, 163, 195, 201, 201, 223, 258, 265, 289, 289, 326, 326, 335, 478, 478, 561, 561, 618, 644], "ζ = 3/4*": [56, 56, 79, 131, 131, 167, 167, 185, 203, 203, 222, 253, 277, 285, 285, 324, 324, 333, 485, 485, 557, 557, 617, 644], "ζ = 9/8*": [82, 82, 111, 125, 125, 170, 173, 173, 203, 203, 224, 244, 282, 282, 289, 321, 321, 329, 493, 493, 552, 552, 616, 645], "ζ = 3/2": [97, 97, 116, 116, 130, 157, 176, 176, 201, 201, 227, 239, 280, 280, 294, 320, 320, 327, 496, 496, 549, 549, 616, 645]}}, "density_of_states": {"bin_width_cm-1": 40, "percent_of_modes": [0, 4, 8, 13, 12, 10, 9, 7, 9, 2, 0, 1, 7, 6, 3, 8, 0]}, "mean_frequency_cm-1": 294, "mean_frequency_by_element_cm-1": {"Ni": 233, "Sn": 223, "F": 316}, "debye_temperature_of_the_mean_frequency_K": 563, "widest_gap_cm-1": 97, "branch_groups": [{"branches": 18, "range_cm-1": [0, 378], "kinetic_energy_percent": {"F": 70, "Ni": 16, "Sn": 14}}, {"branches": 6, "range_cm-1": [475, 645], "kinetic_energy_percent": {"F": 91}}], "zero_point_energy_meV_per_atom": 54.6, "vibrational_free_energy_meV_per_atom": {"50 K": 54, "100 K": 52, "200 K": 41, "298 K": 21, "600 K": -79, "1000 K": -268}, "vibrational_entropy_J_per_K_mol_atoms": {"50 K": 1.7, "100 K": 6.3, "200 K": 15.8, "298 K": 23.4, "600 K": 39.0, "1000 K": 51.3}, "isochoric_heat_capacity_J_per_K_mol_atoms": {"50 K": 3.8, "100 K": 10.0, "200 K": 17.3, "298 K": 20.6, "600 K": 23.7, "1000 K": 24.5}, "isochoric_specific_heat_at_298_K_J_per_g_K": 0.565, "mean_on_site_force_constant_N_per_m": {"Ni": 229, "Sn": 559, "F": 145}, "rms_displacement_along_one_axis_at_298_K_Å": {"Ni": 0.085, "Sn": 0.08, "F": 0.113}, "rms_displacement_along_one_axis_at_0_K_Å": {"Ni": 0.041, "Sn": 0.034, "F": 0.063}, "rms_displacement_by_axis_at_298_K_Å": {"Ni": {"c": 0.081, "perpendicular to c": 0.087}, "Sn": {"c": 0.076, "perpendicular to c": 0.082}, "F": {"c": 0.116, "perpendicular to c": 0.112}}}, "structure": {"cell": {"a": 5.087, "c": 13.856}, "sites": [["Ni", "3a", 0, 0, 0], ["Sn", "3b", 0, 0, 0.5], ["F", "18f", 0.0021, 0.3675, 0.2492]], "relaxed_in": "r²SCAN+U (U = 2.4 eV on Ni)", "starting_structure": "a calculated one from the Materials Project"}, "ground_state": {"method": "r²SCAN+U", "program": "dft", "energy_above_hull_meV_per_atom": 0, "magnetic_order": "antiferromagnetic"}, "notes_on_the_results": {"notes": ["The zone's boundary is listed only where a wave doubles the cell. The softest mode there has 46% of its kinetic energy on Sn, 31% on F and 23% on Ni.", "The forces are those of its calculated antiferromagnetic order at 0 K."]}, "run_times": {"this_property": ["r²SCAN+U single point (16 atoms, 64 k-points, spin-polarised): 20 s on 4 vCPUs (AMD EPYC).", "r²SCAN+U single point, 42 runs (spin-polarised): from 14 s (16 atoms, 64 k-points) to 42 s (32 atoms, 32 k-points) on 16 vCPUs (AMD EPYC), summing to 18 min.", "r²SCAN+U single point, 50 runs (64 atoms, 16 k-points, spin-polarised): 29 to 49 s each on 16 vCPUs (AMD EPYC), summing to 32 min.", "PBEsol+U single point, 2 runs (16 atoms, spin-polarised): 9 s (49 k-points) and 20 s (196 k-points) on 4 vCPUs (AMD EPYC).", "PBEsol+U relaxation (16 atoms, 49 k-points, spin-polarised, 7 steps): 8 s on 16 vCPUs (AMD EPYC).", "PBEsol+U single point with band energies, 2 runs (16 atoms, 196 k-points, spin-polarised): 8 s (bands at 10 k-points) and 13 s (bands at 47 k-points) on 16 vCPUs (AMD EPYC).", "PBEsol+U DFPT permittivity and Born charges with their ground state (16 atoms, 49 k-points, spin-polarised): 63 s on 16 vCPUs (AMD EPYC).", "phonopy, phonon spectrum and thermal properties from given force constants (8 atoms): 4 s on 4 vCPUs (Intel Xeon).", "phonopy, phonon density of states from given force constants (8 atoms): 2 s on 4 vCPUs (Intel Xeon).", "phonopy, phonon dispersion from given force constants (8 atoms): 1 s on 4 vCPUs (Intel Xeon).", "Together these used 14 vCPU-hours."]}}